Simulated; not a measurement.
{"formula": "Er2FeSi2", "space_group": "C2/m", "property": "magnetic ground state among collinear orders", "method": {"name": "r²SCAN", "program": "our DFT code", "known_error": "On metals of V to Ni other than oxides and halides in our tests, it told rightly whether a magnet has a net moment or is an antiferromagnet in 82 of 96, made strong magnets' net moments 14% too large on average, and gave moments to 13 of 22 that have no magnetic order. Its competing phases and elements may have used one too. Put on one zero, their energies agreed within 0.13 meV per atom in nine of ten, but about one magnetic run in fifty ended in another state."}, "notes": ["The moments are spins alone, and a site's is that within a sphere whose radius is about 0.4 of its atom's shortest bond.", "A label such as Er1 counts that element's sites, in the structure's order.", "Er is calculated as trivalent, with its 4f electrons held in the core, so their moment and levels are left out. Its PAW file is pslibrary's, regenerated with an added f projector that was set by agreement with VASP.", "r²SCAN puts the magnetic metals Cr, Fe and Co too low in energy beside many of their compounds, so one that has been made can seem unstable, most of all where that element is among its competing phases.", "r²SCAN can give a metal moments that are too large, or that the real one lacks, and can choose the wrong order."], "caution": "Some of these results are doubtful; see the notes after them.", "values": {"magnetic_order_without_4f_moments": "antiferromagnetic", "kind_of_order_is_decided_in_this_method": true, "net_moment_without_4f_moments_μB_per_formula_unit": 0.0, "site_moments_without_4f_moments_μB": {"Er1": [0.04, -0.04], "Fe": [2.29, -2.29]}, "list_of_orders": [{"order": "the ground state's order (spins opposed in half of the Fe–Fe pairs at 3.25 Å, none at 5.04 Å, all at 6.38 Å and all at 6.49 Å)", "energy_meV_per_magnetic_atom": -57}, {"order": "spins opposed in half of the Fe–Fe pairs at 3.25 Å, none at 5.04 Å, none at 6.38 Å and all at 6.49 Å", "energy_meV_per_magnetic_atom": -53}, {"order": "spins opposed in half of the Fe–Fe pairs at 3.25 Å, none at 5.04 Å, all at 6.38 Å and none at 6.49 Å", "energy_meV_per_magnetic_atom": -42}, {"order": "spins opposed in half of the Fe–Fe pairs at 3.25 Å, all at 5.04 Å, none at 6.38 Å and all at 6.49 Å", "energy_meV_per_magnetic_atom": -25}, {"order": "spins opposed in all of the Fe–Fe pairs at 3.25 Å, all at 5.04 Å, all at 6.38 Å and none at 6.49 Å", "energy_meV_per_magnetic_atom": -10.9}, {"order": "parallel spins", "energy_meV_per_magnetic_atom": 0}]}, "structure": {"cell": {"a": 10.373, "b": 4.137, "c": 9.915, "beta": 118.42}, "sites": [["Er", "4i", -0.0023, 0, 0.1723], ["Er", "4i", 0.1884, 0, 0.6077], ["Fe", "4i", 0.2734, 0, 0.1329], ["Si", "4i", 0.3523, 0, 0.9365], ["Si", "4i", 0.4933, 0, 0.621]], "relaxed_in": "r²SCAN", "starting_structure": "a measured one from the Crystallography Open Database"}, "ground_state": {"method": "r²SCAN", "program": "our DFT code", "energy_above_hull_meV_per_atom": 2}, "notes_on_the_results": {"notes": ["By their coarse meshes of k-points, the list's energies can be several meV off.", "Spins are opposed in half of the Fe–Fe pairs at 3.20 Å and in all at 4.14 Å. The spins form alternating (1 1 −2) layers, 3.2 Å apart.", "This is the lowest state found from 19 collinear starts. The list's distances and energies, per Fe, are from rougher runs with fewer k-points, on the structure relaxed from parallel spins. With the two compared states relaxed and with the full k-points, this state lies 84 meV per Fe below parallel spins. The list leaves out further states, from −7.0 up.", "In its magnetic order, a distortion shifts atoms by up to 0.03 Å, which is averaged out in the structure that is given."]}}